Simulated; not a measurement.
{"formula": "Sb2TeSe2", "space_group": "R3m", "property": "point defect", "of": {"defect": "interstitial Sb"}, "method": {"name": "r²SCAN+rVV10 supercell at one k-point, searched from several starting structures in PBEsol, corrected for its size, and set against HSE06's band edges", "program": "VASP 6.6.1, with our DFT code for the band edges and the permittivity, and pydefect 0.10.1 for the correction", "known_error": "This sort of defect wasn't checked systematically, but donors' levels deeper than 0.1 eV were 0.4 eV from measured ones on average, and anion vacancies' 0.6 eV; formation energies were 0.5 eV off for Schottky and Frenkel pairs, nearly all in halides, and a like calculation of neutral oxygen vacancies was 0.8 eV off."}, "notes": ["Charges from +3 to +1 were calculated, in a supercell of 50 atoms whose images lie 10.9 Å apart. There, at one mean-value k-point, away from Γ, VASP relaxed 13 defect structures with PBEsol, and then, with r²SCAN+rVV10, the best at each charge that the defect held. A relaxation stops, often at its first step in the second functional, once it is predicted to gain under 4 meV more in the first or 8 meV in the second, and that gain is counted. One that runs out of steps may have up to 50 meV left. The size correction (after Kumagai and Oba) uses a static permittivity of 21 to 189 by axis.", "Each charge's spin was chosen in PBEsol, at a k-point that splits degenerate levels, so a higher one may be the true one. Only its likeliest places were calculated, so a lower one may have been missed. Only the nearest neighbours are listed, so longer bonds may be left out.", "The remaining notes are on the crystal's structure and ground state.", "The ground state's two gaps alone don't show whether spin–orbit coupling has inverted the bands.", "Without spin–orbit coupling, a narrow gap in r²SCAN+rVV10 of a compound of Sb, Te, Hg or Tl can be too wide as well as too narrow.", "With spin–orbit coupling a gap in r²SCAN+rVV10 is usually too narrow, unless the bands are inverted, so it needn't be nearer the real one than the gap without."], "caution": "Some of these results are doubtful; see the notes after them.", "structure": {"cell": {"a": 4.116, "c": 29.679}, "sites": [["Sb", "3a", 0, 0, 0], ["Sb", "3a", 0, 0, 0.2097], ["Te", "3a", 0, 0, 0.3928], ["Se", "3a", 0, 0, 0.6041], ["Se", "3a", 0, 0, 0.8258]], "relaxed_in": "r²SCAN+rVV10", "starting_structure": "a calculated one from the Materials Project"}, "values": {"host_band_gap_eV": 0.64, "stable_charges": [3, 1], "further_charges_may_be_stable": true, "transition_levels": [{"charges": "+3/+1", "above_valence_band_eV": 0.49, "below_conduction_band_eV": 0.16}], "formation_energy_with_fermi_level_at_valence_band_top_eV": {"+3": 0.48, "+2": 1.07, "+1": 1.45}, "formation_energy_with_fermi_level_in_mid_gap_eV": 1.44, "growth_for_these_energies": {"favours_the_defect": "most", "chemical_potentials_from_elements_at_0_K_eV": {"Sb": 0.0}, "in_equilibrium_with": ["the phases into which the crystal would decompose, in its place", "elemental Sb"]}, "opposite_growth": {"chemical_potentials_from_elements_at_0_K_eV": {"Sb": -0.36}, "in_equilibrium_with": ["the phases into which the crystal would decompose, in its place", "elemental Te", "solid Sb₂Se₃ from the Materials Project"], "adds_to_formation_energy_eV": 0.36}, "capture_of_a_carrier": {"charge_before": 1, "captures": "hole", "zero_phonon_line_eV": 0.38, "relaxation_energy_eV": 0.22, "mean_phonon_energy_meV": 12, "huang_rhys_factor": 18.2, "classical_barrier_to_nonradiative_capture_eV": 0.03, "emission_peak_if_radiative_eV": null, "emission_width_at_300_K_eV": null}}, "ground_state": {"method": "r²SCAN+rVV10", "program": "our DFT code", "energy_above_hull_meV_per_atom": 9, "magnetic_order": "none"}, "notes_on_the_results": {"notes": ["Aligned by the mean electrostatic potential, HSE06's valence-band top lies 0.07 eV below r²SCAN+rVV10's, and its conduction-band bottom 0.03 eV above r²SCAN+rVV10's, whose gap is 0.54 eV with the supercell's settings. These values leave out spin–orbit coupling, which narrows the ground state's gap by 0.33 eV. Unless it is said below, a deep level stays put while those edges move, so its depth changes by that edge's shift.", "The level (+3/+1) takes more than one electron at once (negative U), and there the charge +2 lies 0.11 eV higher.", "At a charge of +3, it has 3 Se at 2.79 to 2.82 Å, 3 Te at 2.96 to 3.01 Å and 1 Sb at 3.33 Å. At a charge of +1, it has 3 Se at 2.75 to 2.84 Å, 1 Sb at 2.85 Å and 3 Te at 3.18 to 3.48 Å, and one Sb atom has moved 0.7 Å away from it.", "These energies put the crystal 9 meV per atom above its competing phases of other formulas, which is within the functional's error, so it is taken as level with them, which narrows the chemical potentials' range or fixes them.", "At a charge of +1 the defect can capture a hole from the valence-band top, which frees 0.38 eV. The atoms then move, by 9.3 amu^½ Å in mass-weighted distance, and give 0.22 eV to phonons, so the emission peaks at 0.16 eV. Of that relaxation, 0.08 eV is the correction for the cell's size, mostly for the ions' polarisation beyond it. The motion and its forces are only those within the cell. By the forces that set off that motion, the phonons' mean energy is 12 meV, and so the Huang–Rhys factor is 18. That makes the band 0.12 eV wide at half its height in the cold, and 0.26 eV at 300 K. The two states' parabolas cross 0.03 eV up, which is the classical barrier to capture without light. Any error in HSE06's gap passes into these energies. This capture is at the level (+2/+1), 0.38 eV above the valence-band top and 0.26 eV below the conduction-band bottom. That isn't among the levels above, since the state at a charge of +2 misses being stable by 0.11 eV where it comes nearest. In that state, with one unpaired electron and 43% of the atoms' spin on two Sb, one Se and one Te, it has 3 Se at 2.69 to 3.00 Å, 1 Sb at 2.92 Å and 3 Te at 3.03 to 3.44 Å, and one Se atom has moved 0.7 Å away from it. Stiff modes rule the phonons' mean energy, so the Huang–Rhys factor is a lower bound. By these energies so much of what the capture frees goes to phonons that it would hardly give light, so its peak and width are only for information. In our tests in GaN, this method's emission peaks were 0.15 to 0.9 eV too low.", "No run was made at a negative charge, since the search stops where PBEsol shows no level of the defect's own for more electrons, so such a state isn't ruled out.", "No charge more negative than +1 was calculated. The defect may rearrange again to take more carriers, so which of those are stable isn't known.", "These numbers aren't settled, and are only for information. With the Fermi level at the valence-band top, the formation energy came out at 2.09 eV at a charge of 0. Counted from the valence-band top, the runs put the level (+1/0) at 0.64 eV.", "The remaining notes are on the crystal's structure and ground state.", "Learned potentials relaxed some other structures of this formula and put them higher, and DFT didn't calculate them, so one may still be lower."]}, "run_times": {"this_property": ["Our DFT code, r²SCAN single point, 2 runs (5 atoms): 7 s (100 k-points) and 10 s (338 k-points) on 4 vCPUs (AMD EPYC).", "Our DFT code, r²SCAN single point with band energies, 4 runs (5 atoms): from 7 s (144 k-points, bands at 4 k-points) to 17 s (200 k-points, bands at 104 k-points) on 4 vCPUs (AMD EPYC), summing to 45 s.", "Our DFT code, HSE06 single point with band energies (5 atoms, 121 k-points, bands at 8 k-points): 1.9 min on 16 vCPUs (AMD EPYC).", "Our DFT code, r²SCAN DFPT Γ-point phonons, permittivity and Born charges with their ground state (5 atoms, 338 k-points, 3,267-point k-mesh for the density and further k-points of its own for the field's response): 74 s on 16 vCPUs (AMD EPYC).", "pydefect, finite-size charge corrections, 18 runs: 2 to 4 s each on 4 vCPUs, summing to 47 s.", "Its runs, timed or not, include those on the perfect crystal, and any on an element, but not those behind its hull of competing phases."]}}